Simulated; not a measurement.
{"formula": "C12H9FN2O", "space_group": "Cc", "property": "effective masses", "method": {"name": "r²SCAN+rVV10 without spin–orbit coupling or phonons, as the bare bands' conductivity masses, averaged over each edge's carriers at 300 K", "program": "The DFT code and BoltzTraP2 26.3.1"}, "notes": ["A carrier's mass is the harmonic mean over directions.", "The distance to the next band is the least at one k-point, among the states within 0.1 eV of the edge.", "A density-of-states mass gives the effective density of states at 300 K, and can lie under the conductivity mass where a band isn't parabolic.", "Values are capped at 50 mₑ. A heavier mass is only rough, and the interpolation's noise can make it far too light.", "Coordinates of k are in the reciprocal axes of the conventional cell.", "The remaining notes are on the crystal's structure and ground state.", "In a crystal of molecules, the gap in r²SCAN+rVV10 was typically 35 to 45% narrower than by G₀W₀ in our tests."], "values": {"electron_mass_mₑ": 13, "electron_masses_by_direction_mₑ": {"normal to the bc plane": 9.7, "along b": 13, "along c": 25}, "electron_density_of_states_mass_mₑ": 13, "effective_density_of_conduction_states_at_300_K_per_cm3": 1.2e+21, "conduction_bottom_at": "near k = (0.33, 0, 0.27)", "distance_to_the_next_conduction_band_eV": 0.0, "hole_mass_mₑ": 16, "hole_masses_by_direction_mₑ": {"along c": 6.9, "normal to the bc plane": 28, "along b": "over 50"}, "hole_density_of_states_mass_mₑ": 13, "effective_density_of_valence_states_at_300_K_per_cm3": 1.1e+21, "valence_top_at": "zone-boundary point k = (0.5, 0.5, 0)", "distance_to_the_next_valence_band_eV": 0.0}, "structure": {"cell": {"a": 10.983, "b": 12.816, "c": 7.594, "beta": 114.07}, "sites": [["C", "4a", 0, 0.0035, 0], ["C", "4a", 0.0298, 0.197, 0.3832], ["C", "4a", 0.0408, 0.2387, 0.8289], ["C", "4a", 0.0548, 0.4201, 0.0217], ["C", "4a", 0.127, 0.0338, 0.532], ["C", "4a", 0.1423, 0.338, 0.1004], ["C", "4a", 0.1417, 0.1346, 0.473], ["C", "4a", 0.3568, 0.0039, 0.2551], ["C", "4a", 0.3916, 0.4392, 0.9078], ["C", "4a", 0.4023, 0.3392, 0.8475], ["C", "4a", 0.4485, 0.1837, 0.238], ["C", "4a", 0.4537, 0.0916, 0.3381], ["H", "4a", 0.039, 0.1658, 0.7555], ["H", "4a", 0.0401, 0.2761, 0.3419], ["H", "4a", 0.0644, 0.4921, 0.1006], ["H", "4a", 0.2215, 0.3444, 0.244], ["H", "4a", 0.2134, 0.1124, 0.1023], ["H", "4a", 0.2401, 0.1634, 0.4988], ["H", "4a", 0.3151, 0.2903, 0.7799], ["H", "4a", 0.3763, 0.1948, 0.0915], ["H", "4a", 0.4866, 0.4201, 0.5504], ["O", "4a", 0.387, 0.0862, 0.8093], ["N", "4a", 0.135, 0.2478, 0.0081], ["N", "4a", 0.2353, 0.0338, 0.1213], ["F", "4a", 0.2698, 0.4759, 0.8803]], "relaxed_in": "r²SCAN+rVV10", "starting_structure": "a measured one from the Crystallography Open Database"}, "ground_state": {"method": "r²SCAN+rVV10", "program": "dft", "energy_above_hull_meV_per_atom": 257, "magnetic_order": "none"}, "notes_on_the_results": {"notes": ["Holes, whose edge lies at the zone-boundary point k = (0.5, 0.5, 0): 6.90 mₑ along c, 27.5 normal to the bc plane and 260 along b, with a harmonic mean of 16.2. Their density-of-states mass, with all bands and valleys, is 12.5 mₑ. At the edge's own wavevector, the next band lies 0.20 eV lower. Among the states within 0.1 eV of the edge, that vertical distance falls to zero.", "The remaining notes are on the crystal's structure and ground state.", "Its volume ends 5% smaller than in the measured structure from which it began. The calculation leaves out thermal and zero-point expansion."], "on_the_method": {"known_error": "We have no test on crystals of molecules or on bands as narrow as its electrons' and holes', whose masses depend strongly on the functional, and whose real carriers often hop as small polarons."}}, "run_times": {"this_property": ["r²SCAN+rVV10 single point with band energies, 6 runs (50 atoms, 3×3×3 k-mesh): from 9 s (bands at 1 k-point) to 1.9 min (bands at 320 k-points) on 16 vCPUs (Intel Xeon), summing to 5.8 min.", "BoltzTraP2, band interpolation and Boltzmann transport (50 atoms, 6 bands, 256 irreducible k-points): 4 s on 4 vCPUs (Intel Xeon).", "Together these used 94 vCPU-minutes."]}}